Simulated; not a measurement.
{"material": "Au(001) on IrO₂(101) (rutile structure)", "family": "metal films on metallic oxides", "design": {"metal": "Au(001)", "substrate": "IrO2(101)"}, "interface": "Au(001) on IrO₂(101) (rutile structure)", "metal_structure": "fcc", "model": "A clean film on a clean face, at 0 K. It is strained to a common cell with at least six of its atoms to a layer, and never to a smaller one or a multiple of that, even where the two lattices match, so it usually meets the face at many different sites. The work of adhesion is the work to part them, or twice the metal's surface energy if that is less. The contact angle follows from it by the Young–Dupré equation.", "method": "r²SCAN+rVV10 with PAW at 450 eV, in the DFT code. The learned potential PET-MAD searched for the face's reconstruction and the film's placing, and DFT relaxed the lowest that it found, with the ceramic's lower half held and the film's outer layers rigid. There is no dipole correction. Each material's crystal and surface energy, and an insulator's band edges, were calculated once beforehand, and aren't among this design's timed runs.", "check_against_measurements": {"summary": "No measurement of wetting was found for these crystals, so the values are unchecked. On insulating oxides and halides, the same method's changes were 0.73 J/m² off, against 0.84 for predicting none.", "properties": {}}, "known_limit": "There is no Hubbard U, and no spin unless the metal is a magnet, so the oxide's metal ions at the cut face may be poorly described.", "caution": "Some of these results are doubtful; see the notes after them.", "work_of_adhesion_J_per_m2": 1.48, "work_to_part_J_per_m2": 1.48, "work_to_part_before_sides_relax_J_per_m2": 2.06, "work_to_part_by_PET_MAD_J_per_m2": 1.01, "contact_angle_degrees": 86, "metal_surface_energy_J_per_m2": 1.39, "ceramic_surface_energy_mean_of_both_faces_J_per_m2": 2.29, "first_layer_above_highest_ceramic_atom_angstrom": 1.85, "first_layer_to_nearest_ceramic_atom": {"Au–O": {"least_angstrom": 2.28, "mean_angstrom": 2.53}, "Au–Ir": {"least_angstrom": 2.65, "mean_angstrom": 2.92}}, "in_the_top_angstrom_of_a_cell_of_the_bare_face": "2 O and 2 Ir", "area_angstrom2": 49.0, "film_principal_strains": [0.0286, -0.0556], "angle_as_laid_between_film_shortest_in_plane_bond_and_face_shortest_repeat_degrees": 0.0, "k_mesh": [5, 3, 1], "crystals": ["IrO₂ is indexed in P42/mnm, with a = 4.473 Å, c = 3.159 Å, as DFT relaxed it. It started from the Crystallography Open Database's entry 2101854, which PET-MAD relaxed first."], "structure_relaxed_by_PET_MAD": {"cell_angstrom": [[-5.476, 0.0, 0.0], [0.0, -8.946, 0.0], [0.0, 0.0, 28.668]], "elements": ["O", "O", "O", "O", "Ir", "Ir", "Ir", "Ir", "O", "O", "O", "O", "O", "O", "O", "O", "Ir", "Ir", "Ir", "Ir", "O", "O", "O", "O", "O", "O", "O", "O", "Ir", "Ir", "Ir", "Ir", "O", "O", "O", "O", "O", "O", "O", "O", "Ir", "Ir", "Ir", "Ir", "O", "O", "O", "O", "Au", "Au", "Au", "Au", "Au", "Au", "Au", "Au", "Au", "Au", "Au", "Au", "Au", "Au", "Au", "Au", "Au", "Au", "Au", "Au", "Au", "Au", "Au", "Au"], "positions_angstrom": [[-4.79, -1.358, 5.5], [-4.79, -5.831, 5.5], [-2.052, -0.879, 5.5], [-2.052, -5.352, 5.5], [-3.577, -4.578, 6.265], [-3.577, -0.105, 6.265], [-0.839, -2.132, 6.265], [-0.839, -6.605, 6.265], [-2.476, -3.113, 7.021], [-2.476, -7.586, 7.021], [-5.214, -3.597, 7.021], [-5.214, -8.07, 7.021], [-1.123, -1.388, 8.056], [-1.123, -5.862, 8.056], [-3.861, -0.848, 8.056], [-3.861, -5.322, 8.056], [-5.468, -4.452, 8.81], [-5.468, -8.925, 8.81], [-2.73, -2.258, 8.81], [-2.73, -6.731, 8.81], [-4.339, -3.092, 9.618], [-4.339, -7.565, 9.618], [-1.601, -3.618, 9.618], [-1.601, -8.091, 9.618], [-2.935, -1.387, 10.614], [-2.935, -5.865, 10.614], [-0.197, -0.845, 10.614], [-0.197, -5.323, 10.615], [-1.812, -4.478, 11.412], [-1.809, -0.006, 11.417], [-4.55, -2.232, 11.411], [-4.547, -6.703, 11.416], [-0.706, -3.067, 12.15], [-0.688, -7.558, 12.175], [-3.444, -3.643, 12.151], [-3.425, -8.095, 12.178], [-4.755, -1.402, 13.235], [-4.748, -5.859, 13.234], [-2.009, -0.848, 13.235], [-2.018, -5.308, 13.236], [-3.644, -4.436, 14.031], [-3.625, -8.922, 14.028], [-0.905, -2.272, 14.028], [-0.886, -6.733, 14.027], [-2.528, -3.043, 14.765], [-2.465, -7.57, 14.785], [-5.264, -3.66, 14.769], [-5.202, -8.081, 14.784], [-6.161, -14.149, 16.267], [-6.145, -10.324, 16.517], [-7.971, -16.913, 17.133], [-8.887, -14.287, 16.514], [-8.896, -10.459, 16.263], [-10.711, -16.647, 17.139], [-9.534, -15.205, 19.123], [-8.438, -12.344, 18.58], [-9.55, -9.656, 18.878], [-6.812, -14.963, 18.882], [-5.7, -12.275, 18.581], [-6.798, -9.407, 19.121], [-8.164, -13.794, 21.118], [-8.164, -10.812, 21.118], [-8.164, -16.776, 21.118], [-10.902, -13.794, 21.118], [-10.902, -10.812, 21.118], [-10.902, -16.776, 21.118], [-9.533, -15.285, 23.168], [-9.533, -12.303, 23.168], [-9.533, -9.321, 23.168], [-6.795, -15.285, 23.168], [-6.795, -12.303, 23.168], [-6.795, -9.321, 23.168]]}, "structure_relaxed_by_DFT": {"cell_angstrom": [[-5.476, 0.0, 0.0], [0.0, -8.946, 0.0], [0.0, 0.0, 28.668]], "elements": ["O", "O", "O", "O", "Ir", "Ir", "Ir", "Ir", "O", "O", "O", "O", "O", "O", "O", "O", "Ir", "Ir", "Ir", "Ir", "O", "O", "O", "O", "O", "O", "O", "O", "Ir", "Ir", "Ir", "Ir", "O", "O", "O", "O", "O", "O", "O", "O", "Ir", "Ir", "Ir", "Ir", "O", "O", "O", "O", "Au", "Au", "Au", "Au", "Au", "Au", "Au", "Au", "Au", "Au", "Au", "Au", "Au", "Au", "Au", "Au", "Au", "Au", "Au", "Au", "Au", "Au", "Au", "Au"], "positions_angstrom": [[-4.79, -1.358, 5.5], [-4.79, -5.831, 5.5], [-2.052, -0.879, 5.5], [-2.052, -5.352, 5.5], [-3.577, -4.578, 6.265], [-3.577, -0.105, 6.265], [-0.839, -2.132, 6.265], [-0.839, -6.605, 6.265], [-2.476, -3.113, 7.021], [-2.476, -7.586, 7.021], [-5.214, -3.597, 7.021], [-5.214, -8.07, 7.021], [-1.123, -1.388, 8.056], [-1.123, -5.862, 8.056], [-3.861, -0.848, 8.056], [-3.861, -5.322, 8.056], [-5.468, -4.452, 8.81], [-5.468, -8.925, 8.81], [-2.73, -2.258, 8.81], [-2.73, -6.731, 8.81], [-4.339, -3.092, 9.618], [-4.339, -7.565, 9.618], [-1.601, -3.618, 9.618], [-1.601, -8.091, 9.618], [-2.93, -1.396, 10.61], [-2.93, -5.873, 10.609], [-0.192, -0.838, 10.609], [-0.192, -5.315, 10.61], [-1.812, -4.479, 11.404], [-1.809, -0.008, 11.408], [-4.55, -2.232, 11.404], [-4.547, -6.704, 11.408], [-0.717, -3.058, 12.139], [-0.697, -7.551, 12.165], [-3.455, -3.654, 12.139], [-3.434, -8.107, 12.166], [-4.749, -1.406, 13.212], [-4.743, -5.867, 13.209], [-2.004, -0.845, 13.209], [-2.012, -5.306, 13.212], [-3.639, -4.436, 14.001], [-3.616, -8.923, 13.999], [-0.9, -2.276, 14.0], [-0.878, -6.735, 13.998], [-2.519, -3.051, 14.731], [-2.46, -7.571, 14.741], [-5.258, -3.661, 14.732], [-5.198, -8.087, 14.741], [-6.08, -14.131, 16.224], [-6.059, -10.375, 16.495], [-7.997, -16.904, 17.042], [-8.805, -14.236, 16.493], [-8.811, -10.476, 16.224], [-10.736, -16.651, 17.041], [-9.537, -15.203, 19.003], [-8.361, -12.293, 18.492], [-9.552, -9.622, 18.784], [-6.814, -14.988, 18.785], [-5.623, -12.318, 18.492], [-6.8, -9.406, 19.003], [-8.168, -13.795, 20.968], [-8.168, -10.813, 20.968], [-8.168, -16.778, 20.968], [-10.906, -13.795, 20.968], [-10.906, -10.813, 20.968], [-10.906, -16.778, 20.968], [-9.537, -15.286, 23.018], [-9.537, -12.304, 23.018], [-9.537, -9.322, 23.018], [-6.799, -15.286, 23.018], [-6.799, -12.304, 23.018], [-6.799, -9.322, 23.018]]}, "notes_on_the_results": {"warnings": ["The first layer's atoms have moved sideways against one another by 1.0 Å in rms, so that layer has turned or rearranged under the rest of the film, and the results are for that structure. In PET-MAD this placing takes 1.01 J/m² to part, against a median of 1.00 for all 16."]}, "run_times": ["search of a film's placings with PET-MAD (72 atoms): 64 s on 16 vCPUs (AMD EPYC).", "r²SCAN+rVV10 relaxation of a slab, 5 runs (24 to 72 atoms): 39 to 315 s each on 16 vCPUs (AMD EPYC)."]}